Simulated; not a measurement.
{"formula": "Ti2VCo3", "space_group": "P4/mmm", "property": "plasma frequency and Fermi velocity", "method": {"name": "r²SCAN", "program": "The DFT code and BoltzTraP2 26.3.1", "known_error": "In our tests on 28 metals, its plasma frequencies missed the measured ones by 13% in the median and were mostly too high, most of all in the magnets Fe and FeSn, at 1.7 and 2.6 times the measured."}, "notes": ["BoltzTraP2 interpolated the bands from 243 irreducible k-points. The sums over the Fermi surface are at 300 K, without spin–orbit coupling. The plasma frequency is Drude's, unscreened. All electrons are taken to have one mean free path λ, which isn't calculated. Correlations that make electrons heavier are left out.", "These are the figures of the magnetic order that is given, and can change much with that order.", "The remaining notes are on the crystal's structure and ground state.", "r²SCAN puts the magnetic metals Cr, Fe and Co too low in energy beside many of their compounds, so one that has been made can seem unstable, most of all where that element is among its competing phases.", "r²SCAN can give a metal moments that are too large, or that the real one lacks, and can choose the wrong order."], "values": {"plasma_frequency_eV": 3.66, "rms_fermi_velocity_1e5_m_per_s": 3.94, "resistivity_times_mean_free_path_1e-16_ohm_m2": 15.5, "lowest_plasma_frequency_eV": 3.44, "highest_plasma_frequency_eV": 3.77, "resistivity_times_mean_free_path_along_best_axis_1e-16_ohm_m2": 14.6, "resistivity_times_mean_free_path_along_worst_axis_1e-16_ohm_m2": 17.6, "spin_polarisation_of_current_percent": 45}, "structure": {"cell": {"a": 2.965, "c": 8.807}, "sites": [["Ti", "2g", 0, 0, 0.3288], ["V", "1a", 0, 0, 0], ["Co", "1d", 0.5, 0.5, 0.5], ["Co", "2h", 0.5, 0.5, 0.1628]], "relaxed_in": "r²SCAN", "starting_structure": "a calculated one from the Alexandria database"}, "ground_state": {"method": "r²SCAN", "program": "dft", "energy_above_hull_meV_per_atom": 4, "magnetic_order": "ferromagnetic"}, "notes_on_the_results": {"notes": ["The plasma frequency is 3.77 eV in the ab plane and 3.44 along c, with a root mean square of 3.66.", "The resistivity times λ is 14.6 × 10⁻¹⁶ Ω m² in the ab plane and 17.6 along c, with a harmonic mean of 15.5.", "The mean plasma frequency is 3.12 eV for the majority spin and 1.92 eV for the minority spin, which add in squares. In these sums the two spins have 0.34 and 0.08 states per eV and atom, with root-mean-square velocities of 3.75 and 4.67 × 10⁵ m/s. With one relaxation time, the current's spin polarisation is 45%, in favour of the majority spin."]}, "run_times": {"this_property": ["r²SCAN single point with band energies (6 atoms, 1,152 k-points, bands at 105 k-points, spin-polarised): 14 s on 4 vCPUs (AMD EPYC).", "r²SCAN single point with band energies, 2 runs (6 atoms, 1,152 k-points, spin-polarised): 8 s (bands at 243 k-points) and 10 s (bands at 320 k-points) on 16 vCPUs (AMD EPYC).", "BoltzTraP2, band interpolation and Boltzmann transport, 2 runs (6 atoms, 11 bands): 8 s (105 irreducible k-points) and 9 s (243 irreducible k-points) on 4 vCPUs (Intel Xeon).", "Together these used 6.9 vCPU-minutes."]}}